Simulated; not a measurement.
{"formula": "ZnO", "space_group": "P6_3mc", "property": "point defect", "of": {"defect": "Cr on Zn's site"}, "method": {"name": "HSE06 supercell at one k-point, with the atoms relaxed from where r²SCAN left them after a search in PBEsol, and corrected for its size, with r²SCAN's changes of energy in a larger supercell of 140 atoms", "program": "VASP 6.6.1, with our DFT code for the band gap and the permittivities, and pydefect 0.10.1 for the correction", "known_error": "Twelve levels of V to Ni in five semiconductors, none an oxide or halide, lay 0.2 eV too near the valence band on average and up to 0.75; those tests had no larger supercell and no relaxation in the hybrid. This method failed a later check on 3d metals on a host atom's site, though it would have passed without the cases in Ge. It missed 10 of 29 measured levels, and we allowed at most a fifth. With each missed one put at a band edge, it was off by 22% of the gap on average, and a guess of mid-gap by 22%. That leaves out 16 more, which it hadn't settled or hadn't been run for. Of the 14 in hosts other than Ge it missed 1, and was off by 9%, against that guess's 22%."}, "notes": ["Charges from +4 to 0 were calculated, in a supercell of 72 atoms whose images lie 9.7 Å apart. There, at one mean-value k-point, away from Γ, VASP relaxed 32 defect structures with PBEsol, and then, with r²SCAN, the best at each charge that the defect held. A relaxation stops, often at its first step in the second functional, once it is predicted to gain under 4 meV more in the first or 8 meV in the second, and that gain is counted. One that runs out of steps may have up to 50 meV left. The size correction (after Kumagai and Oba) uses a static permittivity of 8.8 to 9.7 by axis.", "Only the nearest neighbours are listed, so longer bonds may be left out.", "The remaining notes are on the crystal's structure and ground state.", "The gap of an oxide of Zn, Cd, In or tetravalent Sn in r²SCAN is often half the real one."], "caution": "Some of these results are doubtful; see the notes after them.", "structure": {"cell": {"a": 3.235, "c": 5.212}, "sites": [["Zn", "2b", "1/3", "2/3", 0], ["O", "2b", "1/3", "2/3", 0.3795]], "relaxed_in": "r²SCAN", "starting_structure": "a measured one from the Crystallography Open Database"}, "values": {"host_band_gap_eV": 2.53, "stable_charges": [2, 1, 0], "further_charges_may_be_stable": true, "transition_levels": [{"charges": "+2/+1", "above_valence_band_eV": 1.48, "below_conduction_band_eV": 1.05}, {"charges": "+1/0", "above_valence_band_eV": null, "below_conduction_band_eV": null}], "capture_of_a_carrier": {"charge_before": 1, "captures": "hole", "zero_phonon_line_eV": 1.48, "relaxation_energy_eV": null, "mean_phonon_energy_meV": null, "huang_rhys_factor": null, "classical_barrier_to_nonradiative_capture_eV": null, "emission_peak_if_radiative_eV": null, "emission_width_at_300_K_eV": null}}, "ground_state": {"method": "r²SCAN", "program": "our DFT code", "energy_above_hull_meV_per_atom": 0, "magnetic_order": "none"}, "notes_on_the_results": {"notes": ["VASP then relaxed the perfect cell and seven of the defect's structures in HSE06, on the same lattice. The perfect cell's atoms hardly moved. The valence-band top is the perfect cell's highest level, moved by r²SCAN's step from its k-point to the true top, and the gap of 2.5 eV is HSE06's by our DFT code.", "With r²SCAN, VASP also relaxed the states that are stable or nearly so in a larger supercell, of 140 atoms whose images lie 12.4 Å apart, and corrected them likewise. That changed their energies by −0.06 eV at +2 and +0.01 eV at +1. HSE06 wasn't run in that cell, and its energies at those charges are given the same changes.", "Not every state passed its checks in the larger supercell: at a charge of +3, a carrier that was held in the first cell didn't stay localised there. So that cell gives no settled energy at a charge of +3. Any figure for that charge is only rough, and takes its change from the nearest states that passed, as −0.06 eV at +3.", "As the Fermi level rises through the gap, the defect's charge goes from +2 to +1, then 0. (+2/+1) lies 1.48 eV above the valence-band top and 1.05 eV below the conduction-band bottom. (+1/0) isn't settled: at a charge of 0, a further electron may well be held like the one before it, but this method can't show by how much. It isn't known whether the defect can turn negative.", "Counting from the valence-band top, the study from r²SCAN's energies, in the same gap, has (+2/+1) at 1.78 eV; (+1/0) not settled.", "At a charge of +2, with two unpaired electrons and 97% of the atoms' spin on one Cr, it has 4 O at 1.78 Å, where Zn had 4 O at 1.97 Å. At a charge of +1, with three unpaired electrons and 96% of the atoms' spin on one Cr, it has 4 O at 1.87 to 1.92 Å, where Zn had 4 O at 1.97 Å.", "In HSE06 some of the charge is in a band at a charge of 0, so that state is left out.", "The defect's own relaxation in HSE06 gained 0.13 eV at +4, 0.10 eV at +3, 0.04 eV at +2 and 0.02 eV at +1.", "At a charge of +1 the defect can capture a hole from the valence-band top, which frees 1.48 eV. The energy that the atoms then give to phonons is too sensitive to the small forces that were left on the initial structure, so it isn't given, and nor is what follows from it. Any error in HSE06's gap passes into these energies. Transitions within Cr's own d or f shells weren't calculated. In our one test, HSE06 put the emission of C in GaN 0.6 eV too low.", "At a charge of +4, +2 and 0 at least one starting structure didn't settle, or rearranged the whole cell, and is left out. Where Cr has a partly filled d or f shell, its levels are less sure, since its starting structures and spins come from semilocal functionals, and a hybrid too can misplace such a shell.", "These further numbers aren't settled. A state at a charge of 0 isn't counted, since some of the charge is in a band. If it is counted, then by HSE06's own states, at +4, +3, +2, +1 and 0, (+1/0) lies 0.48 eV inside the conduction band. The energy of so spread an electron depends on the cell. At its one k-point, the perfect crystal's lowest empty level lies 0.88 eV above the conduction-band bottom, and the electron gains up to 0.15 eV by exchange with itself.", "HSE06 often makes so wide a gap too narrow, by a few tenths of an eV or, in the widest, by over 2 eV, so levels may lie further from one edge or both than is given, and one just inside the true gap may be missed.", "The functionals r²SCAN and HSE06 agree that this defect can turn positive (a donor level), and that it is stable at a charge of +2, +1 and 0. A level counts here however deep it is, and needn't dope the crystal. Further charges may be stable in each. The one level that can be compared is (+2/+1): r²SCAN and HSE06 put it 70% and 58% of the way up their gaps, and differ by 12% of the gap. Levels that aren't settled in r²SCAN or HSE06 are left out of this comparison, and the functionals may differ more on those. These results aren't independent: the hybrid starts from r²SCAN's structures and spins and tries no other charge, and r²SCAN takes HSE06's band edges. The defect wasn't calculated in DD-RSH-CAM."]}, "run_times": {"this_property": ["Our DFT code, r²SCAN single point (4 atoms, 245 k-points): 4 s on 4 vCPUs (Intel Xeon Platinum 8488C).", "Our DFT code, HSE06 single point with band energies (4 atoms, 405 k-points, bands at 1 k-point): 16 s on 16 vCPUs (AMD EPYC).", "Our DFT code, r²SCAN single point with band energies (4 atoms, 486 k-points, bands at 4 k-points): 6 s on 4 vCPUs (Intel Xeon Platinum 8488C).", "Our DFT code, r²SCAN DFPT Γ-point phonons, permittivity and Born charges with their ground state (4 atoms, 600 k-points, further k-points of its own for the field's response): 44 s on 4 vCPUs (Intel Xeon).", "pydefect, finite-size charge corrections, 34 runs: 2 to 3 s each on 4 vCPUs (AMD EPYC), summing to 76 s.", "Its runs, timed or not, include those on the perfect crystal, and the semilocal search for the defect's structures."]}}